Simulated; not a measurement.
{"material": "amorphous LuTbO₃ on GaN", "family": "amorphous insulators on GaN and silicon carbide", "design": {"channel": "GaN", "host": "Tb", "guest": "Lu", "share": 0.5, "nitrogen": 0}, "what": "one periodic stack of amorphous LuTbO₃ and GaN(0001), with two interfaces", "formula": "Ga120Lu21Tb21H18N120O72", "method": "Quenched from the melt with the learned potential PET-MAD, and partly relaxed in r²SCAN (our DFT code) with the channel's inner planes held. The barriers use this stack's line-up, HSE06 edges for the channel, and dielectric-dependent PBE0 edges for the vibrating glass. The channel is two mirrored halves, whose backs are capped with hydrogen and face each other across a gap.", "check_against_measurements": {"summary": "Barriers for holes were compared with 18 photoemission values from three groups, mostly of simple oxides on GaN. A change of insulator within one group's values was 0.63 eV off, against 1.03 eV for predicting no change, but among the metal oxides alone it was hardly better than predicting no change. Barriers for electrons failed the same check (1.6 eV off, no better than no change), and oxynitrides, the interface's own dipole and the other properties are unchecked.", "properties": {"barrier for holes": {"bar": "missed, with an error in a change of 0.63 eV, where 0.5 was allowed and predicting no change gives 1.03", "least_change_taken_as_resolved": "0.65 eV"}}, "failed": {"barrier for electrons": "an error in a change of 1.63 eV, against a bar of 0.50 and 1.60 for predicting no change"}}, "known_limit": "Against 12 measured cases on GaN and SiC, ten of this method's conduction edges were within about 0.8 eV, as often high as low. MgO's was about 3 eV too low, and that of an oxide of Al and Ti 1.5 eV too high. So a change in the barrier for electrons between insulators was no better than predicting none. Where our DFT code holds a lanthanide's 4f shell in the core, it uses pslibrary's PAW files with an added f projector. That projector was set by agreement with VASP, so a repeat in VASP isn't wholly independent.", "caveats": ["The learned potential treated Tb as Y. DFT has Tb with its 4f shell in the core, so the edges leave out any 4f levels.", "By our own rule, a cell is partly crystallised if its cations' strongest Bragg peak is over half a perfect crystal's. Glassy ones have 0.15 to 0.4 of it, and some lie between.", "The hybrid's gaps of these glasses can miss those of real films by about 2 eV either way. Silica's is 9.9 eV against a measured 8.9 (Afanas'ev and Stesmans, 2000), and MgO's barriers on GaN are 2.3 eV for holes and 0.1 for electrons, against a measured 1.2 and 2.8 (Supardan and colleagues, 2019)."], "quench_ps": 13.8, "partly_crystallised": false, "strongest_bragg_peak_of_the_cations": 0.381, "barriers_ev": {"electrons": 1.495, "holes": 0.887}, "r2scan_gap_at_one_k_point_ev": 2.299, "largest_force_left_ev_angstrom": 0.115, "structure_from_learned_potential": {"lattice_angstrom": [[9.567, 5.524, 0.0], [-9.567, 5.524, 0.0], [0.0, 0.0, 45.667]], "sites_fractional": [["Ga", 0.9985, 0.5015, 0.6147], ["Ga", 0.1587, 0.8234, 0.6132], ["Ga", 0.0016, 0.0027, 0.6145], ["Ga", 0.1667, 0.3356, 0.6063], ["Ga", 0.3353, 0.6681, 0.6135], ["Ga", 0.3331, 0.171, 0.6151], ["Ga", 0.5026, 0.4979, 0.6161], ["Ga", 0.6656, 0.8347, 0.613], ["Ga", 0.4969, 0.9995, 0.6119], ["Ga", 0.67, 0.3369, 0.6171], ["Ga", 0.8316, 0.6729, 0.6145], ["Ga", 0.8305, 0.1633, 0.6155], ["N", 0.1665, 0.6616, 0.5993], ["N", 0.3259, 0.9997, 0.6009], ["N", 0.1678, 0.169, 0.5998], ["N", 0.3366, 0.5, 0.6002], ["N", 0.4987, 0.8334, 0.599], ["N", 0.5015, 0.3324, 0.6012], ["N", 0.6624, 0.6652, 0.6001], ["N", 0.8346, 0.0015, 0.6001], ["N", 0.6674, 0.1698, 0.6009], ["N", 0.8335, 0.5042, 0.601], ["N", 0.9993, 0.8359, 0.5998], ["N", 0.9973, 0.3324, 0.6007], ["Ga", 0.1666, 0.6659, 0.5571], ["Ga", 0.3319, 0.9999, 0.5577], ["Ga", 0.1669, 0.1649, 0.5566], ["Ga", 0.3363, 0.5019, 0.5567], ["Ga", 0.5002, 0.8335, 0.5568], ["Ga", 0.5009, 0.3334, 0.5582], ["Ga", 0.6663, 0.6663, 0.5576], ["Ga", 0.8336, 0.0003, 0.5576], ["Ga", 0.667, 0.168, 0.558], ["Ga", 0.8327, 0.5004, 0.5581], ["Ga", 0.9996, 0.8334, 0.5574], ["Ga", 0.9976, 0.3332, 0.5569], ["N", 0.0, 0.5, 0.5435], ["N", 0.1667, 0.8333, 0.5435], ["N", 0.0, 0.0, 0.5435], ["N", 0.1667, 0.3333, 0.5435], ["N", 0.3333, 0.6667, 0.5435], ["N", 0.3333, 0.1667, 0.5435], ["N", 0.5, 0.5, 0.5435], ["N", 0.6667, 0.8333, 0.5435], ["N", 0.5, 0.0, 0.5435], ["N", 0.6667, 0.3333, 0.5435], ["N", 0.8333, 0.6667, 0.5435], ["N", 0.8333, 0.1667, 0.5435], ["Ga", 0.0, 0.5, 0.5007], ["Ga", 0.1667, 0.8333, 0.5007], ["Ga", 0.0, 0.0, 0.5007], ["Ga", 0.1667, 0.3333, 0.5007], ["Ga", 0.3333, 0.6667, 0.5007], ["Ga", 0.3333, 0.1667, 0.5007], ["Ga", 0.5, 0.5, 0.5007], ["Ga", 0.6667, 0.8333, 0.5007], ["Ga", 0.5, 0.0, 0.5007], ["Ga", 0.6667, 0.3333, 0.5007], ["Ga", 0.8333, 0.6667, 0.5007], ["Ga", 0.8333, 0.1667, 0.5007], ["N", 0.1667, 0.6667, 0.4866], ["N", 0.3333, 1.0, 0.4866], ["N", 0.1667, 0.1667, 0.4866], ["N", 0.3333, 0.5, 0.4866], ["N", 0.5, 0.8333, 0.4866], ["N", 0.5, 0.3333, 0.4866], ["N", 0.6667, 0.6667, 0.4866], ["N", 0.8333, 1.0, 0.4866], ["N", 0.6667, 0.1667, 0.4866], ["N", 0.8333, 0.5, 0.4866], ["N", 0.0, 0.8333, 0.4866], ["N", 1.0, 0.3333, 0.4866], ["Ga", 0.1667, 0.6667, 0.4438], ["Ga", 0.3333, 1.0, 0.4438], ["Ga", 0.1667, 0.1667, 0.4438], ["Ga", 0.3333, 0.5, 0.4438], ["Ga", 0.5, 0.8333, 0.4438], ["Ga", 0.5, 0.3333, 0.4438], ["Ga", 0.6667, 0.6667, 0.4438], ["Ga", 0.8333, 1.0, 0.4438], ["Ga", 0.6667, 0.1667, 0.4438], ["Ga", 0.8333, 0.5, 0.4438], ["Ga", 0.0, 0.8333, 0.4438], ["Ga", 1.0, 0.3333, 0.4438], ["N", 0.0, 0.5, 0.4298], ["N", 0.1667, 0.8333, 0.4298], ["N", 0.0, 0.0, 0.4298], ["N", 0.1667, 0.3333, 0.4298], ["N", 0.3333, 0.6667, 0.4298], ["N", 0.3333, 0.1667, 0.4298], ["N", 0.5, 0.5, 0.4298], ["N", 0.6667, 0.8333, 0.4298], ["N", 0.5, 0.0, 0.4298], ["N", 0.6667, 0.3333, 0.4298], ["N", 0.8333, 0.6667, 0.4298], ["N", 0.8333, 0.1667, 0.4298], ["Ga", 0.0, 0.5, 0.3869], ["Ga", 0.1667, 0.8333, 0.3869], ["Ga", 0.0, 0.0, 0.3869], ["Ga", 0.1667, 0.3333, 0.3869], ["Ga", 0.3333, 0.6667, 0.3869], ["Ga", 0.3333, 0.1667, 0.3869], ["Ga", 0.5, 0.5, 0.3869], ["Ga", 0.6667, 0.8333, 0.3869], ["Ga", 0.5, 0.0, 0.3869], ["Ga", 0.6667, 0.3333, 0.3869], ["Ga", 0.8333, 0.6667, 0.3869], ["Ga", 0.8333, 0.1667, 0.3869], ["N", 0.1667, 0.6667, 0.3729], ["N", 0.3333, 1.0, 0.3729], ["N", 0.1667, 0.1667, 0.3729], ["N", 0.3333, 0.5, 0.3729], ["N", 0.5, 0.8333, 0.3729], ["N", 0.5, 0.3333, 0.3729], ["N", 0.6667, 0.6667, 0.3729], ["N", 0.8333, 1.0, 0.3729], ["N", 0.6667, 0.1667, 0.3729], ["N", 0.8333, 0.5, 0.3729], ["N", 0.0, 0.8333, 0.3729], ["N", 1.0, 0.3333, 0.3729], ["H", 0.3333, 1.0, 0.3506], ["H", 0.1667, 0.1667, 0.3506], ["H", 0.3333, 0.5, 0.3506], ["H", 0.5, 0.8333, 0.3506], ["H", 0.6667, 0.6667, 0.3506], ["H", 0.6667, 0.1667, 0.3506], ["H", 0.8333, 0.5, 0.3506], ["H", 0.0, 0.8333, 0.3506], ["H", 1.0, 0.3333, 0.3506], ["Ga", 0.0004, 0.4956, 0.9975], ["Ga", 0.1652, 0.8322, 0.9994], ["Ga", 0.9979, 0.9967, 0.9999], ["Ga", 0.1699, 0.3311, 0.9999], ["Ga", 0.3328, 0.6669, 0.001], ["Ga", 0.3309, 0.1634, 0.9988], ["Ga", 0.5017, 0.499, 0.0092], ["Ga", 0.6653, 0.8336, 0.0008], ["Ga", 0.4976, 0.9976, 0.9994], ["Ga", 0.6659, 0.3303, 0.9989], ["Ga", 0.8349, 0.6618, 0.0016], ["Ga", 0.8333, 0.1638, 0.0018], ["N", 0.1625, 0.6629, 0.0134], ["N", 0.3326, 0.9994, 0.0139], ["N", 0.1662, 0.164, 0.0139], ["N", 0.3343, 0.4998, 0.0149], ["N", 0.4988, 0.8326, 0.0148], ["N", 0.4988, 0.3296, 0.0141], ["N", 0.6685, 0.6667, 0.015], ["N", 0.8332, 0.9971, 0.0151], ["N", 0.6643, 0.1649, 0.0138], ["N", 0.8336, 0.4936, 0.0138], ["N", 0.9991, 0.8303, 0.0145], ["N", 0.0034, 0.3332, 0.0137], ["Ga", 0.165, 0.666, 0.0563], ["Ga", 0.3333, 0.9996, 0.0565], ["Ga", 0.1666, 0.1661, 0.0565], ["Ga", 0.3313, 0.5001, 0.0581], ["Ga", 0.5001, 0.8339, 0.057], ["Ga", 0.4999, 0.3301, 0.0577], ["Ga", 0.6692, 0.6691, 0.0582], ["Ga", 0.8339, 0.9999, 0.0572], ["Ga", 0.666, 0.1661, 0.0566], ["Ga", 0.8339, 0.4985, 0.0565], ["Ga", 0.0008, 0.8336, 0.0569], ["Ga", 0.0005, 0.3341, 0.0565], ["N", 0.0, 0.5, 0.0709], ["N", 0.1667, 0.8333, 0.0709], ["N", 0.0, 0.0, 0.0709], ["N", 0.1667, 0.3333, 0.0709], ["N", 0.3333, 0.6667, 0.0709], ["N", 0.3333, 0.1667, 0.0709], ["N", 0.5, 0.5, 0.0709], ["N", 0.6667, 0.8333, 0.0709], ["N", 0.5, 0.0, 0.0709], ["N", 0.6667, 0.3333, 0.0709], ["N", 0.8333, 0.6667, 0.0709], ["N", 0.8333, 0.1667, 0.0709], ["Ga", 0.0, 0.5, 0.1137], ["Ga", 0.1667, 0.8333, 0.1137], ["Ga", 0.0, 0.0, 0.1137], ["Ga", 0.1667, 0.3333, 0.1137], ["Ga", 0.3333, 0.6667, 0.1137], ["Ga", 0.3333, 0.1667, 0.1137], ["Ga", 0.5, 0.5, 0.1137], ["Ga", 0.6667, 0.8333, 0.1137], ["Ga", 0.5, 0.0, 0.1137], ["Ga", 0.6667, 0.3333, 0.1137], ["Ga", 0.8333, 0.6667, 0.1137], ["Ga", 0.8333, 0.1667, 0.1137], ["N", 0.1667, 0.6667, 0.1278], ["N", 0.3333, 1.0, 0.1278], ["N", 0.1667, 0.1667, 0.1278], ["N", 0.3333, 0.5, 0.1278], ["N", 0.5, 0.8333, 0.1278], ["N", 0.5, 0.3333, 0.1278], ["N", 0.6667, 0.6667, 0.1278], ["N", 0.8333, 1.0, 0.1278], ["N", 0.6667, 0.1667, 0.1278], ["N", 0.8333, 0.5, 0.1278], ["N", 0.0, 0.8333, 0.1278], ["N", 1.0, 0.3333, 0.1278], ["Ga", 0.1667, 0.6667, 0.1706], ["Ga", 0.3333, 1.0, 0.1706], ["Ga", 0.1667, 0.1667, 0.1706], ["Ga", 0.3333, 0.5, 0.1706], ["Ga", 0.5, 0.8333, 0.1706], ["Ga", 0.5, 0.3333, 0.1706], ["Ga", 0.6667, 0.6667, 0.1706], ["Ga", 0.8333, 1.0, 0.1706], ["Ga", 0.6667, 0.1667, 0.1706], ["Ga", 0.8333, 0.5, 0.1706], ["Ga", 0.0, 0.8333, 0.1706], ["Ga", 1.0, 0.3333, 0.1706], ["N", 0.0, 0.5, 0.1846], ["N", 0.1667, 0.8333, 0.1846], ["N", 0.0, 0.0, 0.1846], ["N", 0.1667, 0.3333, 0.1846], ["N", 0.3333, 0.6667, 0.1846], ["N", 0.3333, 0.1667, 0.1846], ["N", 0.5, 0.5, 0.1846], ["N", 0.6667, 0.8333, 0.1846], ["N", 0.5, 0.0, 0.1846], ["N", 0.6667, 0.3333, 0.1846], ["N", 0.8333, 0.6667, 0.1846], ["N", 0.8333, 0.1667, 0.1846], ["Ga", 0.0, 0.5, 0.2275], ["Ga", 0.1667, 0.8333, 0.2275], ["Ga", 0.0, 0.0, 0.2275], ["Ga", 0.1667, 0.3333, 0.2275], ["Ga", 0.3333, 0.6667, 0.2275], ["Ga", 0.3333, 0.1667, 0.2275], ["Ga", 0.5, 0.5, 0.2275], ["Ga", 0.6667, 0.8333, 0.2275], ["Ga", 0.5, 0.0, 0.2275], ["Ga", 0.6667, 0.3333, 0.2275], ["Ga", 0.8333, 0.6667, 0.2275], ["Ga", 0.8333, 0.1667, 0.2275], ["N", 0.1667, 0.6667, 0.2415], ["N", 0.3333, 1.0, 0.2415], ["N", 0.1667, 0.1667, 0.2415], ["N", 0.3333, 0.5, 0.2415], ["N", 0.5, 0.8333, 0.2415], ["N", 0.5, 0.3333, 0.2415], ["N", 0.6667, 0.6667, 0.2415], ["N", 0.8333, 1.0, 0.2415], ["N", 0.6667, 0.1667, 0.2415], ["N", 0.8333, 0.5, 0.2415], ["N", 0.0, 0.8333, 0.2415], ["N", 1.0, 0.3333, 0.2415], ["H", 0.3333, 1.0, 0.2638], ["H", 0.1667, 0.1667, 0.2638], ["H", 0.3333, 0.5, 0.2638], ["H", 0.5, 0.8333, 0.2638], ["H", 0.6667, 0.6667, 0.2638], ["H", 0.6667, 0.1667, 0.2638], ["H", 0.8333, 0.5, 0.2638], ["H", 0.0, 0.8333, 0.2638], ["H", 1.0, 0.3333, 0.2638], ["O", 0.526, 0.0001, 0.8965], ["Lu", 0.3298, 0.8193, 0.9345], ["Tb", 0.675, 0.0062, 0.9341], ["O", 0.783, 0.206, 0.7153], ["Tb", 0.0401, 0.6847, 0.8075], ["O", 0.7067, 0.8609, 0.9037], ["O", 0.4738, 0.4339, 0.9066], ["Lu", 0.3742, 0.2533, 0.7829], ["O", 0.4767, 0.9884, 0.6513], ["O", 0.0201, 0.0287, 0.6542], ["O", 0.2061, 0.8474, 0.8999], ["O", 0.6802, 0.4218, 0.7151], ["Lu", 0.2871, 0.4265, 0.7348], ["O", 0.329, 0.6609, 0.9614], ["Tb", 0.0147, 0.7847, 0.8734], ["O", 0.4438, 0.0929, 0.7705], ["O", 0.1994, 0.6031, 0.7979], ["Lu", 0.7394, 0.353, 0.8066], ["Tb", 0.7417, 0.0415, 0.805], ["O", 0.3417, 0.6498, 0.6534], ["O", 0.0747, 0.153, 0.8569], ["O", 0.334, 0.1681, 0.9585], ["Lu", 0.1209, 0.5884, 0.7517], ["Tb", 0.2008, 0.5911, 0.8693], ["O", 0.0736, 0.369, 0.755], ["O", 0.3658, 0.7836, 0.8462], ["Tb", 0.6367, 0.0415, 0.6827], ["Lu", 0.9528, 0.3294, 0.6855], ["O", 0.9923, 0.4927, 0.6551], ["O", 0.1522, 0.3593, 0.6928], ["O", 0.4938, 0.9862, 0.959], ["Lu", 0.1683, 0.001, 0.9329], ["O", 0.604, 0.3728, 0.7744], ["O", 0.3746, 0.6918, 0.9035], ["O", 0.9335, 0.482, 0.7867], ["O", 0.5601, 0.6388, 0.8495], ["Tb", 0.7393, 0.7065, 0.8154], ["O", 0.0022, 0.534, 0.711], ["O", 0.8291, 0.1636, 0.6559], ["O", 0.1386, 0.975, 0.7087], ["O", 0.1474, 0.786, 0.6528], ["Lu", 0.8217, 0.4912, 0.9345], ["O", 0.3214, 0.1389, 0.8953], ["O", 0.1788, 0.4121, 0.9012], ["O", 0.2303, 0.4509, 0.8403], ["O", 0.5031, 0.4898, 0.6567], ["O", 0.17, 0.0579, 0.7727], ["Lu", 0.8981, 0.1632, 0.7483], ["Lu", 0.0985, 0.0533, 0.8185], ["O", 0.634, 0.8692, 0.7065], ["Lu", 0.0543, 0.3685, 0.8052], ["O", 0.9118, 0.8692, 0.842], ["Lu", 0.888, 0.0115, 0.8762], ["Tb", 0.2724, 0.3056, 0.8675], ["Tb", 0.8465, 0.8802, 0.6809], ["O", 0.193, 0.349, 0.96], ["O", 0.0298, 0.6122, 0.854], ["Tb", 0.1921, 0.6518, 0.6828], ["Tb", 0.97, 0.9095, 0.7477], ["O", 0.8364, 0.1578, 0.9621], ["Lu", 0.3595, 0.001, 0.8685], ["Lu", 0.2854, 0.9777, 0.7392], ["O", 0.2934, 0.8408, 0.7075], ["Tb", 0.5084, 0.6639, 0.6796], ["O", 0.8469, 0.163, 0.9017], ["Lu", 0.6275, 0.2338, 0.7414], ["Lu", 0.5021, 0.3269, 0.685], ["O", 0.6668, 0.8308, 0.9611], ["Lu", 0.7065, 0.1784, 0.8689], ["Tb", 0.8219, 0.8048, 0.9352], ["O", 0.5342, 0.1079, 0.8362], ["O", 0.9758, 0.1467, 0.7972], ["Tb", 0.6889, 0.5714, 0.7478], ["O", 0.5186, 0.5747, 0.7228], ["O", 0.9947, 0.9333, 0.9035], ["O", 0.6521, 0.3381, 0.9586], ["O", 0.9579, 0.0646, 0.7152], ["O", 0.5175, 0.8533, 0.7917], ["O", 0.3359, 0.269, 0.7197], ["Lu", 0.5416, 0.8096, 0.872], ["O", 0.3171, 0.2185, 0.8275], ["O", 0.3183, 0.4121, 0.7812], ["Tb", 0.0078, 0.3034, 0.9347], ["O", 0.7836, 0.9374, 0.7648], ["O", 0.742, 0.1928, 0.775], ["O", 0.8218, 0.6397, 0.9013], ["O", 0.848, 0.2717, 0.8325], ["Tb", 0.394, 0.6032, 0.8093], ["Tb", 0.8452, 0.5562, 0.6827], ["O", 0.7125, 0.9863, 0.851], ["O", 0.9978, 0.9803, 0.9601], ["O", 0.3119, 0.631, 0.7301], ["O", 0.3237, 0.1805, 0.6565], ["O", 0.6657, 0.8434, 0.653], ["O", 0.8198, 0.6409, 0.9619], ["O", 0.4863, 0.1213, 0.7057], ["O", 0.6806, 0.3593, 0.6573], ["O", 0.1761, 0.8428, 0.9592], ["O", 0.7427, 0.5238, 0.8331], ["Lu", 0.153, 0.1631, 0.6896], ["O", 0.8412, 0.7326, 0.716], ["Tb", 0.2959, 0.977, 0.673], ["Tb", 0.3763, 0.9233, 0.804], ["Tb", 0.5557, 0.7813, 0.7489], ["O", 0.982, 0.4719, 0.9557], ["O", 0.6773, 0.343, 0.8953], ["O", 0.1867, 0.9072, 0.8346], ["Tb", 0.3532, 0.5196, 0.9313], ["Lu", 0.4896, 0.2615, 0.9253], ["O", 0.5853, 0.6465, 0.7814], ["Lu", 0.6511, 0.5127, 0.8749], ["O", 0.8323, 0.703, 0.6541], ["O", 0.8865, 0.7281, 0.7807], ["O", 0.1895, 0.8064, 0.77]]}, "structure_after_r2scan": {"lattice_angstrom": [[9.567, 5.524, 0.0], [-9.567, 5.524, 0.0], [0.0, 0.0, 45.667]], "sites_fractional": [["Ga", 0.9994, 0.5024, 0.615], ["Ga", 0.1594, 0.8236, 0.6133], ["Ga", 0.0033, 0.0041, 0.6144], ["Ga", 0.1678, 0.3364, 0.6071], ["Ga", 0.3363, 0.6688, 0.6133], ["Ga", 0.3345, 0.1729, 0.6149], ["Ga", 0.5042, 0.4991, 0.6159], ["Ga", 0.6667, 0.8358, 0.6128], ["Ga", 0.4978, 0.0004, 0.6121], ["Ga", 0.6715, 0.338, 0.6172], ["Ga", 0.8326, 0.6746, 0.6147], ["Ga", 0.8315, 0.164, 0.6158], ["N", 0.1672, 0.6622, 0.5993], ["N", 0.3264, 0.0003, 0.6008], ["N", 0.1691, 0.1704, 0.5995], ["N", 0.3377, 0.5005, 0.6001], ["N", 0.4997, 0.8346, 0.5988], ["N", 0.5033, 0.3338, 0.6009], ["N", 0.6636, 0.6666, 0.5998], ["N", 0.8362, 0.0028, 0.6], ["N", 0.6688, 0.1706, 0.6009], ["N", 0.8349, 0.5058, 0.6011], ["N", 0.0006, 0.8371, 0.5998], ["N", 0.9982, 0.3334, 0.6008], ["Ga", 0.1666, 0.6659, 0.5573], ["Ga", 0.3318, 0.0, 0.5579], ["Ga", 0.1671, 0.1653, 0.5567], ["Ga", 0.3362, 0.5018, 0.557], ["Ga", 0.5003, 0.8336, 0.5569], ["Ga", 0.5012, 0.3336, 0.5583], ["Ga", 0.6664, 0.6664, 0.5577], ["Ga", 0.8338, 0.0006, 0.5577], ["Ga", 0.6674, 0.1682, 0.5582], ["Ga", 0.8329, 0.5008, 0.5584], ["Ga", 0.9997, 0.8334, 0.5576], ["Ga", 0.9977, 0.3333, 0.5573], ["N", 0.0, 0.5, 0.5435], ["N", 0.1667, 0.8333, 0.5435], ["N", 0.0, 0.0, 0.5435], ["N", 0.1667, 0.3333, 0.5435], ["N", 0.3333, 0.6667, 0.5435], ["N", 0.3333, 0.1667, 0.5435], ["N", 0.5, 0.5, 0.5435], ["N", 0.6667, 0.8333, 0.5435], ["N", 0.5, 0.0, 0.5435], ["N", 0.6667, 0.3333, 0.5435], ["N", 0.8333, 0.6667, 0.5435], ["N", 0.8333, 0.1667, 0.5435], ["Ga", 0.0, 0.5, 0.5007], ["Ga", 0.1667, 0.8333, 0.5007], ["Ga", 0.0, 0.0, 0.5007], ["Ga", 0.1667, 0.3333, 0.5007], ["Ga", 0.3333, 0.6667, 0.5007], ["Ga", 0.3333, 0.1667, 0.5007], ["Ga", 0.5, 0.5, 0.5007], ["Ga", 0.6667, 0.8333, 0.5007], ["Ga", 0.5, 0.0, 0.5007], ["Ga", 0.6667, 0.3333, 0.5007], ["Ga", 0.8333, 0.6667, 0.5007], ["Ga", 0.8333, 0.1667, 0.5007], ["N", 0.1667, 0.6667, 0.4866], ["N", 0.3333, 1.0, 0.4866], ["N", 0.1667, 0.1667, 0.4866], ["N", 0.3333, 0.5, 0.4866], ["N", 0.5, 0.8333, 0.4866], ["N", 0.5, 0.3333, 0.4866], ["N", 0.6667, 0.6667, 0.4866], ["N", 0.8333, 1.0, 0.4866], ["N", 0.6667, 0.1667, 0.4866], ["N", 0.8333, 0.5, 0.4866], ["N", 0.0, 0.8333, 0.4866], ["N", 1.0, 0.3333, 0.4866], ["Ga", 0.1667, 0.6667, 0.4438], ["Ga", 0.3333, 1.0, 0.4438], ["Ga", 0.1667, 0.1667, 0.4438], ["Ga", 0.3333, 0.5, 0.4438], ["Ga", 0.5, 0.8333, 0.4438], ["Ga", 0.5, 0.3333, 0.4438], ["Ga", 0.6667, 0.6667, 0.4438], ["Ga", 0.8333, 1.0, 0.4438], ["Ga", 0.6667, 0.1667, 0.4438], ["Ga", 0.8333, 0.5, 0.4438], ["Ga", 0.0, 0.8333, 0.4438], ["Ga", 1.0, 0.3333, 0.4438], ["N", 0.0, 0.5, 0.4298], ["N", 0.1667, 0.8333, 0.4298], ["N", 0.0, 0.0, 0.4298], ["N", 0.1667, 0.3333, 0.4298], ["N", 0.3333, 0.6667, 0.4298], ["N", 0.3333, 0.1667, 0.4298], ["N", 0.5, 0.5, 0.4298], ["N", 0.6667, 0.8333, 0.4298], ["N", 0.5, 0.0, 0.4298], ["N", 0.6667, 0.3333, 0.4298], ["N", 0.8333, 0.6667, 0.4298], ["N", 0.8333, 0.1667, 0.4298], ["Ga", 0.0, 0.5, 0.3869], ["Ga", 0.1667, 0.8333, 0.3869], ["Ga", 0.0, 0.0, 0.3869], ["Ga", 0.1667, 0.3333, 0.3869], ["Ga", 0.3333, 0.6667, 0.3869], ["Ga", 0.3333, 0.1667, 0.3869], ["Ga", 0.5, 0.5, 0.3869], ["Ga", 0.6667, 0.8333, 0.3869], ["Ga", 0.5, 0.0, 0.3869], ["Ga", 0.6667, 0.3333, 0.3869], ["Ga", 0.8333, 0.6667, 0.3869], ["Ga", 0.8333, 0.1667, 0.3869], ["N", 0.1667, 0.6667, 0.3729], ["N", 0.3333, 1.0, 0.3729], ["N", 0.1667, 0.1667, 0.3729], ["N", 0.3333, 0.5, 0.3729], ["N", 0.5, 0.8333, 0.3729], ["N", 0.5, 0.3333, 0.3729], ["N", 0.6667, 0.6667, 0.3729], ["N", 0.8333, 1.0, 0.3729], ["N", 0.6667, 0.1667, 0.3729], ["N", 0.8333, 0.5, 0.3729], ["N", 0.0, 0.8333, 0.3729], ["N", 1.0, 0.3333, 0.3729], ["H", 0.3333, 1.0, 0.3506], ["H", 0.1667, 0.1667, 0.3506], ["H", 0.3333, 0.5, 0.3506], ["H", 0.5, 0.8333, 0.3506], ["H", 0.6667, 0.6667, 0.3506], ["H", 0.6667, 0.1667, 0.3506], ["H", 0.8333, 0.5, 0.3506], ["H", 0.0, 0.8333, 0.3506], ["H", 1.0, 0.3333, 0.3506], ["Ga", 0.0004, 0.4978, 0.9975], ["Ga", 0.1654, 0.8337, 0.9993], ["Ga", 0.9988, 0.9987, 1.0], ["Ga", 0.1701, 0.3324, 0.9997], ["Ga", 0.3327, 0.6689, 0.001], ["Ga", 0.3315, 0.1648, 0.9985], ["Ga", 0.5019, 0.5002, 0.009], ["Ga", 0.6651, 0.835, 0.0008], ["Ga", 0.4977, 0.9991, 0.9996], ["Ga", 0.6661, 0.3313, 0.9987], ["Ga", 0.8341, 0.6629, 0.0016], ["Ga", 0.834, 0.1653, 0.0018], ["N", 0.1626, 0.6647, 0.0135], ["N", 0.3327, 0.0008, 0.014], ["N", 0.1673, 0.1659, 0.0139], ["N", 0.3346, 0.5012, 0.0148], ["N", 0.4989, 0.834, 0.0149], ["N", 0.4995, 0.331, 0.014], ["N", 0.6685, 0.668, 0.0151], ["N", 0.8337, 0.9986, 0.0152], ["N", 0.6651, 0.1664, 0.0138], ["N", 0.8337, 0.4949, 0.0138], ["N", 0.9991, 0.8313, 0.0144], ["N", 0.004, 0.3353, 0.0136], ["Ga", 0.1649, 0.6663, 0.0562], ["Ga", 0.3332, 0.9998, 0.0564], ["Ga", 0.1667, 0.1663, 0.0564], ["Ga", 0.3312, 0.5002, 0.0579], ["Ga", 0.5, 0.8341, 0.057], ["Ga", 0.4998, 0.3301, 0.0574], ["Ga", 0.6692, 0.6693, 0.058], ["Ga", 0.8341, 0.0001, 0.0571], ["Ga", 0.666, 0.1662, 0.0565], ["Ga", 0.834, 0.4987, 0.0564], ["Ga", 0.0008, 0.8338, 0.0567], ["Ga", 0.0006, 0.3344, 0.0563], ["N", 0.0, 0.5, 0.0709], ["N", 0.1667, 0.8333, 0.0709], ["N", 0.0, 0.0, 0.0709], ["N", 0.1667, 0.3333, 0.0709], ["N", 0.3333, 0.6667, 0.0709], ["N", 0.3333, 0.1667, 0.0709], ["N", 0.5, 0.5, 0.0709], ["N", 0.6667, 0.8333, 0.0709], ["N", 0.5, 0.0, 0.0709], ["N", 0.6667, 0.3333, 0.0709], ["N", 0.8333, 0.6667, 0.0709], ["N", 0.8333, 0.1667, 0.0709], ["Ga", 0.0, 0.5, 0.1137], ["Ga", 0.1667, 0.8333, 0.1137], ["Ga", 0.0, 0.0, 0.1137], ["Ga", 0.1667, 0.3333, 0.1137], ["Ga", 0.3333, 0.6667, 0.1137], ["Ga", 0.3333, 0.1667, 0.1137], ["Ga", 0.5, 0.5, 0.1137], ["Ga", 0.6667, 0.8333, 0.1137], ["Ga", 0.5, 0.0, 0.1137], ["Ga", 0.6667, 0.3333, 0.1137], ["Ga", 0.8333, 0.6667, 0.1137], ["Ga", 0.8333, 0.1667, 0.1137], ["N", 0.1667, 0.6667, 0.1278], ["N", 0.3333, 1.0, 0.1278], ["N", 0.1667, 0.1667, 0.1278], ["N", 0.3333, 0.5, 0.1278], ["N", 0.5, 0.8333, 0.1278], ["N", 0.5, 0.3333, 0.1278], ["N", 0.6667, 0.6667, 0.1278], ["N", 0.8333, 1.0, 0.1278], ["N", 0.6667, 0.1667, 0.1278], ["N", 0.8333, 0.5, 0.1278], ["N", 0.0, 0.8333, 0.1278], ["N", 1.0, 0.3333, 0.1278], ["Ga", 0.1667, 0.6667, 0.1706], ["Ga", 0.3333, 1.0, 0.1706], ["Ga", 0.1667, 0.1667, 0.1706], ["Ga", 0.3333, 0.5, 0.1706], ["Ga", 0.5, 0.8333, 0.1706], ["Ga", 0.5, 0.3333, 0.1706], ["Ga", 0.6667, 0.6667, 0.1706], ["Ga", 0.8333, 1.0, 0.1706], ["Ga", 0.6667, 0.1667, 0.1706], ["Ga", 0.8333, 0.5, 0.1706], ["Ga", 0.0, 0.8333, 0.1706], ["Ga", 1.0, 0.3333, 0.1706], ["N", 0.0, 0.5, 0.1846], ["N", 0.1667, 0.8333, 0.1846], ["N", 0.0, 0.0, 0.1846], ["N", 0.1667, 0.3333, 0.1846], ["N", 0.3333, 0.6667, 0.1846], ["N", 0.3333, 0.1667, 0.1846], ["N", 0.5, 0.5, 0.1846], ["N", 0.6667, 0.8333, 0.1846], ["N", 0.5, 0.0, 0.1846], ["N", 0.6667, 0.3333, 0.1846], ["N", 0.8333, 0.6667, 0.1846], ["N", 0.8333, 0.1667, 0.1846], ["Ga", 0.0, 0.5, 0.2275], ["Ga", 0.1667, 0.8333, 0.2275], ["Ga", 0.0, 0.0, 0.2275], ["Ga", 0.1667, 0.3333, 0.2275], ["Ga", 0.3333, 0.6667, 0.2275], ["Ga", 0.3333, 0.1667, 0.2275], ["Ga", 0.5, 0.5, 0.2275], ["Ga", 0.6667, 0.8333, 0.2275], ["Ga", 0.5, 0.0, 0.2275], ["Ga", 0.6667, 0.3333, 0.2275], ["Ga", 0.8333, 0.6667, 0.2275], ["Ga", 0.8333, 0.1667, 0.2275], ["N", 0.1667, 0.6667, 0.2415], ["N", 0.3333, 1.0, 0.2415], ["N", 0.1667, 0.1667, 0.2415], ["N", 0.3333, 0.5, 0.2415], ["N", 0.5, 0.8333, 0.2415], ["N", 0.5, 0.3333, 0.2415], ["N", 0.6667, 0.6667, 0.2415], ["N", 0.8333, 1.0, 0.2415], ["N", 0.6667, 0.1667, 0.2415], ["N", 0.8333, 0.5, 0.2415], ["N", 0.0, 0.8333, 0.2415], ["N", 1.0, 0.3333, 0.2415], ["H", 0.3333, 1.0, 0.2638], ["H", 0.1667, 0.1667, 0.2638], ["H", 0.3333, 0.5, 0.2638], ["H", 0.5, 0.8333, 0.2638], ["H", 0.6667, 0.6667, 0.2638], ["H", 0.6667, 0.1667, 0.2638], ["H", 0.8333, 0.5, 0.2638], ["H", 0.0, 0.8333, 0.2638], ["H", 1.0, 0.3333, 0.2638], ["O", 0.527, 0.0091, 0.8975], ["Lu", 0.3323, 0.8248, 0.9345], ["Tb", 0.6762, 0.0113, 0.9342], ["O", 0.7852, 0.2118, 0.7159], ["Tb", 0.0391, 0.6925, 0.8076], ["O", 0.709, 0.867, 0.9037], ["O", 0.4774, 0.4371, 0.9067], ["Lu", 0.3778, 0.258, 0.7831], ["O", 0.4773, 0.9919, 0.6511], ["O", 0.026, 0.034, 0.6538], ["O", 0.2061, 0.8506, 0.9002], ["O", 0.6816, 0.4278, 0.715], ["Lu", 0.2903, 0.4324, 0.7348], ["O", 0.3277, 0.6649, 0.9615], ["Tb", 0.0166, 0.7929, 0.8731], ["O", 0.4475, 0.0975, 0.77], ["O", 0.2022, 0.6141, 0.7988], ["Lu", 0.7413, 0.3615, 0.8072], ["Tb", 0.7391, 0.0463, 0.8052], ["O", 0.3435, 0.6513, 0.6528], ["O", 0.0792, 0.1639, 0.8575], ["O", 0.3371, 0.172, 0.9584], ["Lu", 0.1221, 0.5926, 0.7522], ["Tb", 0.2039, 0.6003, 0.8693], ["O", 0.0781, 0.3759, 0.7559], ["O", 0.3682, 0.7982, 0.8478], ["Tb", 0.6374, 0.0476, 0.6832], ["Lu", 0.9551, 0.3326, 0.6863], ["O", 0.9941, 0.4944, 0.6552], ["O", 0.1581, 0.3692, 0.6921], ["O", 0.4943, 0.9902, 0.9594], ["Lu", 0.1709, 0.005, 0.9327], ["O", 0.6071, 0.3785, 0.7746], ["O", 0.3797, 0.6989, 0.904], ["O", 0.9349, 0.4877, 0.7871], ["O", 0.5576, 0.6418, 0.8497], ["Tb", 0.7409, 0.719, 0.8156], ["O", 0.0037, 0.5363, 0.7114], ["O", 0.8316, 0.166, 0.6561], ["O", 0.1399, 0.9813, 0.7088], ["O", 0.1473, 0.7857, 0.6528], ["Lu", 0.821, 0.4953, 0.9343], ["O", 0.3219, 0.1411, 0.8953], ["O", 0.1843, 0.4212, 0.9014], ["O", 0.2292, 0.4565, 0.8402], ["O", 0.5089, 0.4942, 0.6563], ["O", 0.1733, 0.0652, 0.7732], ["Lu", 0.9021, 0.1704, 0.7493], ["Lu", 0.101, 0.0636, 0.8189], ["O", 0.6416, 0.8763, 0.7061], ["Lu", 0.0513, 0.3741, 0.8067], ["O", 0.9166, 0.882, 0.8419], ["Lu", 0.8912, 0.0206, 0.8762], ["Tb", 0.2797, 0.3162, 0.8675], ["Tb", 0.8493, 0.8877, 0.6811], ["O", 0.1945, 0.3523, 0.9601], ["O", 0.0302, 0.6176, 0.8542], ["Tb", 0.1964, 0.6534, 0.6835], ["Tb", 0.9729, 0.9161, 0.7481], ["O", 0.8398, 0.1617, 0.9623], ["Lu", 0.3615, 0.0026, 0.8684], ["Lu", 0.2883, 0.9835, 0.7388], ["O", 0.3005, 0.8487, 0.7072], ["Tb", 0.5118, 0.6678, 0.6794], ["O", 0.8483, 0.17, 0.9016], ["Lu", 0.6305, 0.2405, 0.7415], ["Lu", 0.5049, 0.3301, 0.685], ["O", 0.6657, 0.8329, 0.9612], ["Lu", 0.7076, 0.1853, 0.8693], ["Tb", 0.8248, 0.8112, 0.9353], ["O", 0.5363, 0.1129, 0.8362], ["O", 0.9761, 0.1535, 0.7977], ["Tb", 0.6919, 0.5786, 0.7483], ["O", 0.5217, 0.5837, 0.7231], ["O", 0.9976, 0.9428, 0.9036], ["O", 0.6537, 0.3387, 0.9584], ["O", 0.9625, 0.0765, 0.7151], ["O", 0.5175, 0.8552, 0.7924], ["O", 0.3395, 0.2768, 0.7188], ["Lu", 0.5441, 0.8133, 0.872], ["O", 0.3212, 0.2284, 0.8276], ["O", 0.3265, 0.4189, 0.7804], ["Tb", 0.0104, 0.3106, 0.9345], ["O", 0.7857, 0.9434, 0.765], ["O", 0.7455, 0.2019, 0.7754], ["O", 0.8238, 0.6476, 0.9015], ["O", 0.8487, 0.2793, 0.8331], ["Tb", 0.3949, 0.6064, 0.8087], ["Tb", 0.8481, 0.5608, 0.6829], ["O", 0.7129, 0.9919, 0.8514], ["O", 0.0013, 0.986, 0.9603], ["O", 0.3117, 0.6357, 0.7297], ["O", 0.3268, 0.1871, 0.6558], ["O", 0.6672, 0.8465, 0.6525], ["O", 0.8143, 0.641, 0.962], ["O", 0.489, 0.1276, 0.7054], ["O", 0.6832, 0.3603, 0.6571], ["O", 0.1761, 0.8454, 0.9593], ["O", 0.7477, 0.5371, 0.8331], ["Lu", 0.1563, 0.1703, 0.6896], ["O", 0.845, 0.7384, 0.7157], ["Tb", 0.2942, 0.9802, 0.6726], ["Tb", 0.3746, 0.9264, 0.8039], ["Tb", 0.5559, 0.7869, 0.7486], ["O", 0.9821, 0.4774, 0.9558], ["O", 0.6809, 0.3503, 0.8952], ["O", 0.187, 0.9143, 0.8347], ["Tb", 0.3578, 0.5251, 0.9316], ["Lu", 0.4919, 0.2624, 0.9245], ["O", 0.588, 0.6539, 0.7812], ["Lu", 0.6543, 0.5199, 0.8749], ["O", 0.834, 0.7084, 0.6539], ["O", 0.8856, 0.7332, 0.7806], ["O", 0.1877, 0.8118, 0.7694]]}, "definitions": "The barrier for holes is the channel's valence edge less the insulator's, and that for electrons is the insulator's conduction edge less the channel's. By our own rule, the glass's valence edge passes over one filled level for every 20 anions, which in oxides usually puts it 0.2 to 0.7 eV under the highest, and with nitrogen can put it further. Its conduction edge passes over up to as many empty levels that are spread over fewer than ten atoms.", "run_times": ["r²SCAN and HSE06 on the channel's crystal in our DFT code (4 atoms): 11 s on 16 vCPUs (Intel Xeon).", "melt, quench and vibrations of the glass with PET-MAD, 6 runs (100 atoms): 1,041 to 2,554 s each on 4 vCPUs (AMD EPYC).", "r²SCAN relaxation of the glass in our DFT code, 6 runs (100 atoms): 253 to 709 s each on 16 vCPUs (Intel Xeon).", "levels of the glass in our DFT code, once with HSE06 and twice with dielectric-dependent PBE0, 6 runs (100 atoms): 587 to 785 s each on 16 vCPUs (Intel Xeon).", "melt and quench of the insulator on the channel with PET-MAD, 10 runs (282 atoms): 692 to 1,531 s each on 16 vCPUs (AMD EPYC, Intel Xeon).", "r²SCAN relaxation of the stack in our DFT code, 10 runs (372 atoms): 395 to 1,055 s each on 16 vCPUs (Intel Xeon)."]}